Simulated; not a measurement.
{"formula": "Sr3CaSe4", "space_group": "Cmmm", "property": "band gap under pressure", "method": {"name": "r²SCAN+rVV10, from cells of slightly less and more volume with the shape and atoms relaxed, at 0 K", "program": "dft", "known_error": "In our tests of r²SCAN on nine mostly stiff crystals without moments, the gap's dE/d ln V was on average 1.0 eV from the measured one and its dE/dP 7 meV per GPa, though a soft crystal's error per GPa can be many times that."}, "notes": ["The remaining notes are on the crystal's structure and ground state.", "The gap in r²SCAN+rVV10 is typically 20 to 30% too narrow, by our tests."], "structure": {"cell": {"a": 8.717, "b": 12.323, "c": 4.357}, "sites": [["Sr", "2a", 0, 0, 0], ["Sr", "4f", 0.25, 0.25, 0.5], ["Ca", "2b", 0.5, 0, 0], ["Se", "4h", 0.2585, 0, 0.5], ["Se", "4i", 0, 0.2544, 0]], "relaxed_in": "r²SCAN+rVV10", "starting_structure": "a calculated one from the Alexandria database"}, "values": {"gap_slope_with_pressure_meV_per_GPa": -45.5, "gap_slope_with_log_volume_eV": 2.2, "least_direct_gap_slope_with_log_volume_eV": 2.19, "hydrostatic_bulk_modulus_GPa": 48.3}, "ground_state": {"method": "r²SCAN+rVV10", "program": "dft", "energy_above_hull_meV_per_atom": 12, "band_gap_eV": 2.54, "magnetic_order": "none"}, "notes_on_the_results": {"notes": ["With 2% less and more volume (steps of 0.02 in ln V), and the shape and atoms relaxed, the pressure changes by +1.01 and −0.93 GPa, which is a bulk modulus of 48.3 GPa. Each 1% of volume changes a by 0.33%, b by 0.34% and c by 0.33%.", "The r²SCAN+rVV10 gap changes by −45 meV when squeezed and by +43 meV when stretched, so dE/d ln V is 2.20 eV and dE/dP is −45.5 meV per GPa.", "The gap stays direct, so the least direct gap has nearly the same slope."]}, "run_times": {"this_property": ["r²SCAN+rVV10 relaxation in a fixed cell, 6 runs (8 atoms, 180 k-points): from 8 s (1 step) to 10 s (2 steps) on 16 vCPUs (AMD EPYC), summing to 54 s.", "r²SCAN+rVV10 single point with band energies, 3 runs (8 atoms, 54 k-points): from 14 s (bands at 31 k-points) to 17 s (bands at 58 k-points) on 4 vCPUs (AMD EPYC), summing to 47 s.", "Together these used 18 vCPU-minutes."]}}